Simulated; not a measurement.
{"formula": "Li8AmO6", "space_group": "R-3", "property": "orbital make-up of the electronic states", "method": {"name": "r²SCAN, with Löwdin's projections of the states", "program": "our DFT code", "known_error": "In our tests on 61 crystals, our DFT code and VASP agreed within 0.05 eV on a centre and 1 point on a share nine times in ten, but another choice of orbitals often changes a share by 10 to 60% of itself, and typically moves a centre by 0.1 eV, or by 0.3 for an early metal's d and 0.7 for a metal's p."}, "notes": ["Our DFT code projects the states on free atoms' orbitals, made orthogonal by Löwdin's method, and our own script averages over energy, so counts and shares are approximate.", "A shell's centre is the mean energy of the middle 80% of its filled states, over all its element's atoms, and its marks are the means around their 10% and 90% points. Its count includes its share of the bonds, so a formally empty shell has one too.", "What a shell has below the lowest energy that is counted, as in the 2s bands of N, O and F, is left out, so its count can be short.", "Energies are from the valence-band top, and states are counted down to −12 eV. A shell may have gaps between its marks, so its centre is a mean and needn't be a level. Weight in a distant band can pull a mark far out, and the centre too.", "In reality the 5f states of Am are much changed by spin–orbit coupling and by correlation, which are left out, so their figures are only a rough guide.", "The shares of the highest filled and the lowest empty state are means over any states that are degenerate with them. Those within 0.3 eV can differ, since a flatter band nearby can outweigh that state.", "The rest of the states lies in shells that aren't named, such as most elements' outer s, or in no orbital, as between the atoms. Most metals' empty p shells aren't projected on, so their neighbours' counts and shares take in part of that weight.", "The d shell of Am is wide enough to take in part of the neighbours' states, so its weight in the filled states can be too high.", "The remaining notes are on the crystal's structure and ground state.", "Nearly all the compounds of Am from which the hull is built are copies of like elements' compounds, so a missing competing phase is likelier than usual.", "A partly filled 5f shell has several states in r²SCAN, and a calculation can end in one that is up to 0.1 eV per atom above the lowest, with another gap and another ranking of the magnetic orders. In our tests against measurement, r²SCAN bound trivalent americium too weakly, by about 0.8 eV for each Am atom, and tetravalent by 0.4. So it can make americium divalent where it really isn't.", "r²SCAN puts the filled 5f levels of americium too high and the empty ones too low, so the real gap may be much wider than r²SCAN's, as it was by 1.5 to 2 eV in our tests of three dioxides.", "With spin–orbit coupling a gap in r²SCAN is usually too narrow, so it needn't be nearer the real one than the gap without.", "r²SCAN can choose the wrong magnetic order, or give one to a crystal that really has none."], "caution": "The crystal's structure or ground state is in some doubt; see the notes after the results.", "structure": {"cell": {"a": 5.529, "c": 16.209}, "sites": [["Li", "6c", 0, 0, 0.3584], ["Li", "18f", 0.0195, 0.3097, 0.2095], ["Am", "3a", 0, 0, 0], ["O", "18f", 0.0096, 0.3611, 0.7531]], "relaxed_in": "r²SCAN", "starting_structure": "a guess, made by putting other elements into another crystal's structure, with its cell estimated from like compounds, by learned potentials and a fit to DFT's volumes"}, "values": {"filled_shells": {"Am 6d": {"electrons_per_atom": 1.6, "centre_eV": -4.06, "lower_mark_eV": -4.7, "upper_mark_eV": -3.2}, "Am 5f": {"electrons_per_atom": 5.9, "centre_eV": -1.57, "lower_mark_eV": -3.4, "upper_mark_eV": -0.4}, "O 2p": {"electrons_per_atom": 5.2, "centre_eV": -3.15, "lower_mark_eV": -4.3, "upper_mark_eV": -2.1}}, "shares_within_0.3_eV_of_the_valence_band_top_percent": {"Am 5f": 62, "O 2p": 33, "the rest": 4}, "shares_within_0.3_eV_of_the_conduction_band_bottom_percent": {"Am 5f": 72, "O 2p": 24, "the rest": 4}, "shares_of_the_highest_filled_state_percent": {"Am 5f": 54, "O 2p": 42, "the rest": 3}, "shares_of_the_lowest_empty_state_percent": {"Am 5f": 74, "O 2p": 21, "the rest": 5}, "other_spins_edge_below_the_valence_band_top_eV": 1.93, "other_spins_edge_above_the_conduction_band_bottom_eV": 1.81, "top_and_bottom_have_opposite_spins": false}, "ground_state": {"method": "r²SCAN", "program": "our DFT code", "energy_above_hull_meV_per_atom": 10, "magnetic_order": "ferromagnetic", "kind_of_order_is_decided_in_this_method": false}, "notes_on_the_results": {"notes": ["The remaining notes are on the crystal's structure and ground state.", "The ground state's moments on americium are the spins alone, without the orbital moments that spin–orbit coupling brings. The real moments on americium, and their order, may be quite different, or they may vanish.", "The magnetic order is undecided, since the lowest states are too close to rank with confidence.", "The gap depends on the order: in r²SCAN and on the same k-points, another state, with opposed spins and no net moment, has a gap that is 0.07 eV wider."]}, "run_times": {"this_property": ["Our DFT code, r²SCAN single point with density of states (15 atoms, 7×7×7 k-mesh, 12×12×12 k-mesh for the density of states, spin-polarised): 19 s on 16 vCPUs (AMD EPYC)."]}}